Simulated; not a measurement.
{"property": "energy of a planar fault", "host": "CoAl", "host_structure": "B2", "fault": "antiphase boundary on (1 1 0), with a shift of 1/2[1 -1 1]", "condition": "+2% of biaxial strain", "series": ["The antiphase boundary on (1 1 0), with a shift of 1/2[1 -1 1] in B2 CoAl, by biaxial strain"], "definition": "The energy is the excess over the perfect crystal, for each unit of the fault's area. As it relaxed, its two sides moved 0.6 Å sideways from the ideal structure's. The strain lies in the fault's plane, and the crystal is free along the normal.", "method": "r²SCAN in our DFT code, with plane waves and PAW, in a periodic cell of 24 atoms with no vacuum, and one fault in its 24 Å. Its structure was searched for in the unstrained neutral crystal. The learned potential PET-MAD relaxed 4 shaken starts, and 4 in cells doubled in the plane. r²SCAN relaxed the ideal structure, the potential's lowest and a shake of the best, with the atoms and the cell's third vector free. No atom was added or removed. The best was then shaken and relaxed again with the biaxial strain, so a quite different form that this favours would be missed. The plane waves faded out smoothly about a cutoff of 510 eV, with Gaussian smearing of 0.2 eV, and energies are taken to zero width. It was relaxed on 14×10×2 (generalised) k-points, and its energy is on 28×20×4 (generalised). r²SCAN gives the perfect crystal a moment of up to 0.16 μB an atom, though it isn't a magnet, so every run was without spin. PBEsol, RPBE and LDA repeated it as single points on r²SCAN's structures, at 390, 390 and 390 eV. The structures were scaled by 1.000 for PBEsol, 1.018 for RPBE and 0.989 for LDA, which brings the pure host to that functional's own volume. As one of a random few per cent, r²SCAN's single points were repeated in VASP 6.6.1, at 520 eV and from our DFT code's moments, on the coarser mesh and with our DFT code's change to the finer one added. There is no spin–orbit coupling, and no vibration or temperature. Neighbours are listed out to 2.98 Å, or to 1.22 times the nearest one's distance if that is more.", "known_errors": "This method missed its check against measurements. On 15 faults in eight ordered metals the median error was 41% (57 mJ/m²), 13 were too high, seven of them twofold or more, and only 52 of 75 pairs were in the right order. Cells half as long again moved 14 faults' energies by 1.2 mJ/m² (0.5%) on average, and at most by 9 (2.5%). A search with about three times the starts changed none of 19 boundaries drawn at random. A metal's expansion is an estimate, corrected by the finer mesh's stress and a guessed stiffness, and can differ by 0.05 Å from its relaxed structure's. The effect of strain or of carriers hasn't been checked against measurements.", "fault_energy_mJ_per_m2": {"r2SCAN": 1229, "PBEsol": 1074, "RPBE": 953, "LDA": 1130, "r2SCAN in VASP": 1249}, "agreement": "The methods agree on the sign. They span 296, or 26% of their mean size.", "at_the_fault_r2SCAN": {"energy_for_each_cell_of_the_plane_meV": 899.8, "area_of_that_cell_ang2": 11.73, "on_the_coarser_mesh_mJ_per_m2": 1228, "expansion_along_the_normal_ang": 0.17, "nearest_inequivalent_atoms": [{"element": "Co", "height_ang": -5.02, "neighbours_ang": "2 Al at 2.440, 2 Al at 2.469, 4 Al at 2.494, 1 Co at 2.818, 1 Co at 2.831, 2 Co at 2.838, 2 Co at 2.880", "bader_charge_e": -1.99}, {"element": "Al", "height_ang": -5.01, "neighbours_ang": "2 Co at 2.426, 2 Co at 2.450, 4 Co at 2.494, 1 Al at 2.834, 1 Al at 2.840, 1 Al at 2.845, 1 Al at 2.864, 2 Al at 2.880", "bader_charge_e": 2.04}, {"element": "Co", "height_ang": -3.06, "neighbours_ang": "2 Al at 2.426, 2 Al at 2.458, 2 Al at 2.489, 2 Al at 2.500, 1 Co at 2.808, 1 Co at 2.818, 1 Co at 2.831, 2 Co at 2.880, 1 Co at 2.924", "bader_charge_e": -2.08}, {"element": "Al", "height_ang": -3.01, "neighbours_ang": "2 Co at 2.440, 2 Co at 2.469, 2 Co at 2.489, 2 Co at 2.500, 1 Al at 2.770, 1 Al at 2.845, 2 Al at 2.862, 2 Al at 2.880", "bader_charge_e": 2.02}, {"element": "Al", "height_ang": -1.07, "neighbours_ang": "2 Co at 2.458, 3 Co at 2.483, 2 Co at 2.504, 2 Al at 2.706, 1 Al at 2.770, 1 Al at 2.860, 2 Al at 2.880", "bader_charge_e": 1.89}, {"element": "Co", "height_ang": -1.04, "neighbours_ang": "2 Al at 2.440, 3 Al at 2.483, 2 Al at 2.504, 2 Co at 2.674, 1 Co at 2.808, 2 Co at 2.880, 1 Co at 2.924", "bader_charge_e": -1.9}, {"element": "Co", "height_ang": 1.07, "neighbours_ang": "2 Al at 2.440, 3 Al at 2.483, 2 Al at 2.504, 2 Co at 2.674, 1 Co at 2.808, 2 Co at 2.880, 1 Co at 2.924", "bader_charge_e": -1.9}]}, "perfect_crystal_r2SCAN": {"space_group": "Pm-3m (221)", "unstrained_cell_to_which_the_indices_refer": {"a_ang": 2.823, "b_ang": 2.823, "c_ang": 2.823, "alpha": 90.0, "beta": 90.0, "gamma": 90.0}, "bulk_modulus_at_fixed_shape_and_sites_GPa": 198, "stress_xx_yy_zz_GPa_tension_positive": [7.0, 8.9, 0.0], "atoms": [{"element": "Co", "neighbours_ang": "4 Al at 2.445, 4 Al at 2.494, 4 Co at 2.838, 2 Co at 2.880", "bader_charge_e": -2.04}, {"element": "Al", "neighbours_ang": "4 Co at 2.445, 4 Co at 2.494, 4 Al at 2.838, 2 Al at 2.880", "bader_charge_e": 2.04}]}, "structure_r2SCAN": {"space_group": "C2/m (12)", "cell_ang": [[2.88, 0.0, 0.0], [0.0, 4.073, 0.0], [-1.44, -1.439, 23.885]], "atoms_ang": ["Co 0.005 1.744 0.921", "Al 1.445 -0.293 0.921", "Co 0.005 -0.293 2.897", "Al 1.445 1.743 2.897", "Co 0.005 1.743 4.870", "Al 1.445 -0.295 4.877", "Co 0.005 -0.297 6.847", "Al 1.445 1.737 6.852", "Co 0.005 1.731 8.804", "Al 1.445 -0.313 8.852", "Co 0.005 -0.387 10.820", "Al 1.445 1.662 10.795", "Co 1.445 0.400 12.931", "Al 0.005 2.424 12.956", "Co 1.445 2.355 14.946", "Al 0.005 0.325 14.899", "Co 1.445 0.309 16.904", "Al 0.005 2.348 16.899", "Co 1.445 2.343 18.881", "Al 0.005 0.308 18.874", "Co 1.445 0.306 20.854", "Al 0.005 2.343 20.853", "Co 1.445 2.342 22.830", "Al 0.005 0.305 22.829"]}, "run_times": ["r²SCAN relaxation of the perfect crystal, in our DFT code (2 atoms): 21 s on 8 vCPUs (AMD EPYC).", "a search of a boundary's structures on the learned potential PET-MAD (24 atoms): 32 s on 16 vCPUs (AMD EPYC).", "r²SCAN relaxation of a fault, with single points of it and of the perfect crystal, in our DFT code (24 atoms): 317 s on 16 vCPUs (AMD EPYC).", "r²SCAN relaxation of a fault under its strain or carriers, with single points of it and of the perfect crystal, in our DFT code (24 atoms): 1,591 s on 16 vCPUs (Intel Xeon).", "PBEsol search for the perfect crystal's volume, in our DFT code (2 atoms): 4 s on 8 vCPUs (AMD EPYC).", "PBEsol single points on r²SCAN's structures, in our DFT code (24 atoms): 69 s on 16 vCPUs (Intel Xeon).", "RPBE search for the perfect crystal's volume, in our DFT code (2 atoms): 7 s on 8 vCPUs (AMD EPYC).", "RPBE single points on r²SCAN's structures, in our DFT code (24 atoms): 45 s on 16 vCPUs (AMD EPYC).", "LDA search for the perfect crystal's volume, in our DFT code (2 atoms): 5 s on 8 vCPUs (AMD EPYC).", "LDA single points on r²SCAN's structures, in our DFT code (24 atoms): 115 s on 16 vCPUs (Intel Xeon)."]}